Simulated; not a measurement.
{"formula": "Ca4TiN4", "space_group": "P-1", "property": "point defect", "of": {"defect": "La on Ca's site", "site": ["Ca", "2i", 0.2611, 0.7703, 0.5189]}, "method": {"name": "HSE06 supercell at one k-point, with the atoms held where r²SCAN left them after a search in PBEsol, and corrected for its size", "program": "VASP 6.6.1, with our DFT code for the band gap and the permittivities, and pydefect 0.10.1 for the correction", "known_error": "Twenty donors' levels were 0.13 eV from measured ones on average, but the eight deeper than 0.1 eV were 0.3 off and the worst 1.2."}, "notes": ["Only the nearest neighbours are listed, so longer bonds may be left out.", "The remaining notes are on the crystal's structure and ground state.", "The gap in r²SCAN is typically 20 to 30% too narrow, by our tests."], "caution": "Some of these results are doubtful; see the notes after them.", "structure": {"cell": {"a": 5.972, "b": 6.009, "c": 8.957, "alpha": 71.69, "beta": 79.55, "gamma": 67.97}, "sites": [["Ca", "2i", 0.2287, 0.4204, 0.3231], ["Ca", "2i", 0.2358, 0.9543, 0.1063], ["Ca", "2i", 0.2611, 0.7703, 0.5189], ["Ca", "2i", 0.2706, 0.5191, 0.9274], ["Ti", "2i", 0.284, 0.1523, 0.7435], ["N", "2i", 0.0294, 0.2916, 0.8898], ["N", "2i", 0.1186, 0.1674, 0.5718], ["N", "2i", 0.482, 0.3649, 0.696], ["N", "2i", 0.487, 0.824, 0.8639]], "relaxed_in": "r²SCAN", "starting_structure": "a measured one from the Crystallography Open Database"}, "values": {"host_band_gap_eV": 2.48, "stable_charges": [1, 0], "transition_levels": [{"charges": "+1/0", "above_valence_band_eV": 2.29, "below_conduction_band_eV": 0.19}]}, "ground_state": {"method": "r²SCAN", "program": "our DFT code", "energy_above_hull_meV_per_atom": 0, "magnetic_order": "none"}, "notes_on_the_results": {"notes": ["Charges from +1 to −1 were calculated, in a supercell of 54 atoms whose images lie 9.8 Å apart. There, at one mean-value k-point, away from Γ, VASP relaxed twelve defect structures with PBEsol, and then, with r²SCAN, the best at each charge that the defect held. A relaxation stops, often at its first step in the second functional, once it is predicted to gain under 4 meV more in the first or 8 meV in the second, and that gain is counted. One that runs out of steps may have up to 50 meV left. The size correction (after Kumagai and Oba) uses a static permittivity of 14.0 to 18.1 by axis. Of three sites it is on the one that is lowest at a charge of +1, by 0.04 and 0.17 eV in PBEsol. Its other charges were started only there, and on another site its levels may differ. Of the four sites that Ca has, only three were calculated.", "VASP then ran HSE06 on two of the defect's structures and on the perfect cell, with the atoms held. Those are the states that were stable in r²SCAN or might become so, with any other spin that lay lowest in PBEsol but that neither of the two could hold, and the hybrid hasn't tested any other charge. The valence-band top is the perfect cell's highest level, moved by r²SCAN's step from its k-point to the true top, and the gap of 2.5 eV is HSE06's by our DFT code.", "As the Fermi level rises through the gap, the defect's charge goes from +1 to 0. (+1/0) lies 2.29 eV above the valence-band top and 0.19 eV below the conduction-band bottom. No negative state was found to be stable in the gap.", "Counting from the valence-band top, the study from r²SCAN's energies, in the same gap, has (+1/0) at 2.24 eV.", "At a charge of +1, it has 4 N at 2.40 to 2.46 Å, where Ca had 4 N at 2.38 to 2.47 Å. At a charge of 0, with one unpaired electron and 33% of the atoms' spin on one La, it has 4 N at 2.40 to 2.55 Å, where Ca had 4 N at 2.38 to 2.47 Å.", "Where La has a partly filled d or f shell, its levels are less sure, since its structures and spins come from semilocal functionals, and a hybrid too can misplace such a shell. At a charge of −1 the extra electrons spread widely from each of the search's usual starting structures that settled in PBEsol, whose conduction band lies too low. So four distorted starting structures were relaxed again at a k-point where that band lies 0.13 eV higher. None gave a settled structure with those electrons localised in the gap. A DX centre isn't ruled out.", "HSE06 often makes so wide a gap too narrow, by a few tenths of an eV or, in the widest, by over 2 eV, so levels may lie further from one edge or both than is given, and one just inside the true gap may be missed."]}, "run_times": {"this_property": ["Our DFT code, r²SCAN single point (18 atoms, 32 k-points): 10 s on 4 vCPUs (AMD EPYC).", "Our DFT code, HSE06 single point (18 atoms, 32 k-points): 2.0 min on 16 vCPUs (AMD EPYC).", "Our DFT code, r²SCAN single point with band energies (18 atoms, 75 k-points, bands at 4 k-points): 7 s on 16 vCPUs (AMD EPYC).", "Our DFT code, r²SCAN DFPT Γ-point phonons, permittivity and Born charges with their ground state (18 atoms, 60 k-points, further k-points of its own for the field's response): 84 s on 16 vCPUs (AMD EPYC).", "pydefect, finite-size charge corrections, 15 runs: 2 to 3 s each on 4 vCPUs, summing to 37 s.", "Its runs, timed or not, include those on the perfect crystal, and the semilocal search for the defect's structures."]}}